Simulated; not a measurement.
{"formula": "CsCaH2F", "space_group": "P4/mmm", "property": "electric field gradients and quadrupole couplings", "method": {"name": "r²SCAN", "program": "dft", "known_error": "In our tests on 74 crystals, 83 quadrupole couplings of various elements lay typically 10% from the measured ones, and within 25% four times in five, though small ones can be far off."}, "notes": ["The gradients are for atoms at rest. Vzz is the tensor's principal value of largest size. A coupling is the size of eQVzz/h, for the isotope's tabulated quadrupole moment Q (Stone, IAEA, INDC(NDS)-0833, 2021).", "Our tests had no ²H.", "The remaining notes are on the crystal's structure and ground state.", "The gap in r²SCAN is typically 20 to 30% too narrow, by our tests."], "structure": {"cell": {"a": 4.587, "c": 4.519}, "sites": [["Cs", "1a", 0, 0, 0], ["Ca", "1d", 0.5, 0.5, 0.5], ["H", "2e", 0, 0.5, 0.5], ["F", "1c", 0.5, 0.5, 0]], "relaxed_in": "r²SCAN", "starting_structure": "a calculated one from the Alexandria database"}, "values": {"sites": {"Cs": {"Vzz_1e21_V_per_m2": 0.065, "asymmetry": 0.0, "isotope": "133Cs", "quadrupole_coupling_size_MHz": 0.0054, "highest_NQR_line_MHz": 0.0012}, "Ca": {"Vzz_1e21_V_per_m2": -1.66, "asymmetry": 0.0, "Vzz_axis": "along c (towards a neighbouring F)", "isotope": "43Ca", "quadrupole_coupling_size_MHz": 1.64, "highest_NQR_line_MHz": 0.352}, "H": {"Vzz_1e21_V_per_m2": 0.36, "asymmetry": 0.02, "isotope": "2H", "quadrupole_coupling_size_MHz": 0.025, "highest_NQR_line_MHz": 0.019}, "F": {"Vzz_1e21_V_per_m2": 1.14, "asymmetry": 0.0}}}, "ground_state": {"method": "r²SCAN", "program": "dft", "energy_above_hull_meV_per_atom": 6, "magnetic_order": "none"}, "run_times": {"this_property": ["r²SCAN single point with electric field gradients (5 atoms, 392 k-points): 10 s on 4 vCPUs (Intel Xeon)."]}}